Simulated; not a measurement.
{"material": "amorphous In₇₄Si₁₈Sn₈ oxide", "nominal_atomic_percent": {"In": 28.14, "O": 61.98, "Si": 6.84, "Sn": 3.04}, "how_its_cells_were_made": "The learned potential PET-MAD-S 1.6 cooled 6 melts of about 100 atoms (starting temperature 3200 to 3800 K) at 71 to 85 K/ps, with its pressure corrected to DFT's, to 45% of their starting temperature, and then to 300 K in a few ps. VASP, in r²SCAN+rVV10 without spin, then relaxed each glass's atoms and volume at 0 K. Springs kept the hot anions from pairing. So fast a quench leaves more disorder than a real glass has, and the composition may really crystallise or unmix.", "cell": "Number 2 of 6. One cell's values scatter about the glass's.", "atoms_in_the_cell": {"In": 28, "O": 62, "Si": 7, "Sn": 3}, "structure": {"method": "A learned potential's quench, last relaxed in r²SCAN+rVV10 by our DFT code.", "cubic_cell_side_angstrom": 10.768, "positions_angstrom": {"In": [[9.49, 5.17, 6.81], [5.84, 4.95, 9.44], [3.98, 4.35, 3.66], [1.34, 6.66, 4.57], [0.03, 2.89, 9.47], [0.28, 3.53, 1.88], [1.75, 4.12, 6.61], [0.66, 7.98, 1.52], [6.47, 6.29, 1.71], [8.14, 3.04, 3.81], [5.27, 0.85, 9.53], [7.38, 7.68, 5.2], [4.06, 6.65, 6.67], [9.15, 5.61, 10.37], [7.85, 9.07, 1.26], [2.5, 9.74, 5.18], [10.66, 0.47, 1.27], [10.41, 1.13, 6.3], [3.06, 10.35, 1.5], [3.31, 2.67, 10.75], [7.6, 2.72, 0.6], [1.08, 9.31, 9.15], [5.57, 1.05, 2.77], [5.54, 9.78, 6.77], [4.91, 1.92, 5.79], [8.04, 8.01, 8.78], [4.48, 8.22, 3.19], [8.19, 10.7, 4.18]], "O": [[0.12, 7.28, 10.22], [7.39, 0.14, 2.2], [1.56, 0.95, 5.09], [2.13, 6.41, 1.42], [6.57, 2.98, 2.37], [4.15, 8.71, 1.0], [3.76, 0.26, 6.53], [10.18, 8.68, 7.98], [6.62, 1.5, 4.64], [4.45, 1.02, 0.84], [6.6, 9.56, 4.85], [8.61, 3.22, 9.52], [9.76, 9.92, 5.6], [6.49, 4.06, 7.53], [7.89, 6.38, 3.68], [4.11, 10.32, 3.39], [2.75, 4.79, 10.17], [2.65, 7.87, 9.34], [1.32, 9.77, 0.43], [0.02, 4.58, 0.15], [7.4, 0.96, 10.08], [3.51, 4.07, 1.65], [4.16, 8.44, 5.66], [6.48, 8.2, 2.53], [7.93, 4.45, 5.41], [9.37, 4.51, 2.79], [2.24, 8.35, 3.45], [1.06, 8.27, 5.94], [8.72, 9.5, 10.08], [9.36, 2.95, 6.93], [2.99, 5.46, 5.11], [4.83, 6.13, 3.03], [5.34, 3.87, 5.18], [10.64, 6.82, 3.13], [8.73, 0.53, 7.87], [3.22, 2.64, 6.83], [6.73, 7.8, 10.51], [10.21, 0.79, 9.94], [1.41, 3.25, 3.58], [7.12, 8.55, 7.13], [1.66, 0.8, 2.53], [8.4, 5.99, 8.49], [3.2, 1.26, 9.08], [1.04, 2.19, 7.66], [3.69, 2.15, 3.87], [0.25, 4.78, 8.35], [1.3, 2.29, 0.35], [0.3, 5.05, 5.5], [2.46, 5.81, 7.59], [9.46, 1.55, 4.44], [9.36, 7.27, 5.93], [8.82, 6.79, 1.36], [9.44, 2.16, 1.59], [7.22, 4.9, 0.3], [6.03, 6.23, 5.96], [5.36, 3.0, 10.03], [4.69, 6.11, 0.32], [1.55, 10.58, 7.54], [6.09, 1.27, 7.52], [5.07, 9.66, 8.9], [9.85, 9.45, 2.03], [5.12, 6.64, 8.52]], "Si": [[9.21, 6.13, 2.83], [3.27, 5.47, 0.84], [8.77, 0.22, 9.47], [2.53, 1.21, 7.56], [10.27, 8.57, 6.36], [2.06, 1.78, 3.77], [6.46, 4.69, 6.0]], "Sn": [[1.49, 6.11, 9.32], [4.68, 8.0, 9.99], [7.74, 2.39, 7.89]]}}, "density": {"method": "The volume that VASP's r²SCAN+rVV10 gave after the learned potential's quench.", "known_error": "It was 4% from the measured density (root mean square) in 45 oxide glasses and dense films.", "g_per_cm3": 6.33}, "thermal_conductivity": {"method": "Calculated by the harmonic theory of Allen and Feldman, in r²SCAN+rVV10 without spin, by our plane-wave PAW DFT code. That relaxed the cell's atoms again at its volume, to 0.003 eV/Å, and found its force constants by perturbation theory, at 500 eV and Γ. They were interpolated to 4×4×4 wavevectors, with the long-ranged forces of the Born charges. A mode's diffusivity sums its couplings to the others by the heat flux, and we gave that sum's delta function a Gaussian's standard deviation of 1.1 meV, which is four spacings of the lower half of the modes. The modes have Bose–Einstein statistics, and the structure is frozen at every temperature. Anharmonicity, the long free paths of sound waves, any electrons' heat and a film's interfaces are left out.", "known_error": "It usually reads low, and it failed its check on films. For about 55 bulk oxide glasses at room temperature, it gave a median 0.8 of the measured value, and 0.65 to 1.1 for eight in ten. About a quarter of those were measured as diffusivities, which we multiplied by our own heat capacities. For 19 oxide and nitride films the median was 0.8 too, but that range was 0.5 to 1.6, and it predicted the changes between one laboratory's films no better than assuming none. In–Zn and In–Ga–Zn oxides read 0.45 to 0.75, and no oxide of Hf or Zr could be checked. Other temperatures are nearly unchecked, and the cold values can be much lower still, as Si₃N₄'s was at 100 K.", "cautions": ["Some of these results are doubtful; see the notes after them."], "at_300_k_w_per_m_k": 0.754, "along_x_y_and_z_at_300_k_w_per_m_k": [0.724, 0.783, 0.754], "by_temperature_w_per_m_k": {"100 K": 0.427, "150 K": 0.56, "200 K": 0.65, "250 K": 0.711, "300 K": 0.754, "400 K": 0.805, "500 K": 0.833, "600 K": 0.85}, "notes_on_the_results": {"cautions": ["In this cell, the Bragg reflections are near or over our limit for a glass, so there may be some crystalline order."]}}, "dielectric_response": {"method": "Perturbation theory in r²SCAN+rVV10 by our DFT code, on a shifted 2×2×2 mesh, with the ions' part from the harmonic modes at Γ. One soft mode can dominate that part in a cell.", "known_error": "These weren't themselves checked against measurements. In 356 oxide cells both constants were a median 2% above those of a method in VASP, whose static constant erred by about 25% against measured oxides. That one was 1.6 to 1.8 times too high for five of nine films with much La or Zr, and only 0.4 to 0.6 of the four highest measured constants, those of Nb₂O₅, SrTa₂O₆, LaLuO₃ and a bismuth borate.", "electronic_dielectric_constant": 4.15, "static_dielectric_constant": 19.1, "mean_born_charges_e": {"In": 3.33, "O": -2.07, "Si": 3.31, "Sn": 3.96}}, "run_times": ["r²SCAN+rVV10 relaxation, perturbation theory with a field and Allen–Feldman sums in our DFT code (100 atoms): 598 s on 16 vCPUs (AMD EPYC)."]}